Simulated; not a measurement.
{"formula": "Sr6Ge2NS", "space_group": "P2_1/c", "property": "plasma frequency and Fermi velocity", "method": {"name": "r²SCAN+rVV10", "program": "The DFT code and BoltzTraP2 26.3.1", "known_error": "In our tests on 28 metals, its plasma frequencies missed the measured ones by 13% in the median and were mostly too high, most of all in the magnets Fe and FeSn, at 1.7 and 2.6 times the measured."}, "notes": ["BoltzTraP2 interpolated the bands from 763 irreducible k-points. The sums over the Fermi surface are at 300 K, without spin–orbit coupling. The plasma frequency is Drude's, unscreened. All electrons are taken to have one mean free path λ, which isn't calculated. Correlations that make electrons heavier are left out.", "These are the figures of the magnetic order that is given, and can change much with that order."], "caution": "The crystal's structure or ground state is in some doubt; see the notes after the results.", "structure": {"cell": {"a": 7.32, "b": 7.695, "c": 12.914, "beta": 124.53}, "sites": [["Sr", "4e", 0.1302, 0.2127, 0.4522], ["Sr", "4e", 0.2438, 0.6819, 0.4537], ["Sr", "4e", 0.3255, 0.0304, 0.2344], ["Ge", "4e", 0.2322, 0.0623, 0.7491], ["N", "2a", 0, 0, 0], ["S", "2d", 0.5, 0, 0.5]], "relaxed_in": "r²SCAN+rVV10", "starting_structure": "a calculated one from the Alexandria database"}, "values": {"plasma_frequency_eV": 1.08, "rms_fermi_velocity_1e5_m_per_s": 1.55, "resistivity_times_mean_free_path_1e-16_ohm_m2": 69.9, "lowest_plasma_frequency_eV": 0.68, "highest_plasma_frequency_eV": 1.28, "resistivity_times_mean_free_path_along_best_axis_1e-16_ohm_m2": 50.6, "resistivity_times_mean_free_path_along_worst_axis_1e-16_ohm_m2": 155, "spin_polarisation_of_current_percent": -97}, "ground_state": {"method": "r²SCAN+rVV10", "program": "dft", "energy_above_hull_meV_per_atom": 53, "magnetic_order": "ferromagnetic", "kind_of_order_is_decided_in_this_method": false}, "notes_on_the_results": {"notes": ["The plasma frequency is 1.28 eV along b, 1.18 at 7° from a and 0.68 at 7° from the normal to the ab plane, with a root mean square of 1.08.", "The resistivity times λ is 50.6 × 10⁻¹⁶ Ω m² along b, 59.9 at 6° from a and 155 at 6° from the normal to the ab plane, with a harmonic mean of 69.9.", "The mean plasma frequency is 0.13 eV for the majority spin and 1.07 eV for the minority spin, which add in squares. In these sums the two spins have 0.01 and 0.54 states per eV and atom, with root-mean-square velocities of 1.28 and 1.56 × 10⁵ m/s. With one relaxation time, the current's spin polarisation is 97%, in favour of the minority spin.", "The remaining notes are on the crystal's structure and ground state.", "The magnetic order is undecided, since the lowest states are too close to rank with confidence. DFT often gives a metal weak moments that the real one lacks, so this one's may not be real."]}, "run_times": {"this_property": ["r²SCAN+rVV10 single point with band energies, 7 runs (20 atoms, 150 k-points, spin-polarised): from 38 s (bands at 44 k-points) to 4.0 min (bands at 320 k-points) on 16 vCPUs, summing to 16 min.", "BoltzTraP2, band interpolation and Boltzmann transport, 4 runs (20 atoms, 15 bands): from 3 s (44 irreducible k-points) to 6 s (763 irreducible k-points) on 4 vCPUs (AMD EPYC), summing to 16 s.", "Together these used 4.2 vCPU-hours."]}}